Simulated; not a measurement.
{"formula": "K2Mn(SO4)2·2H2O", "space_group": "P-1", "property": "the gap and the moments in a hybrid functional", "method": {"name": "a hybrid functional, starting from the crystal as relaxed in r²SCAN+U (U = 1.7 eV on Mn)", "program": "dft", "settings": {"hybrid": "r2SCANh"}, "run_in": "r²SCANh", "as_run": ["The DFT code calculated the crystal as relaxed in r²SCAN+U, with no atom moved and in its magnetic order, in r²SCANh, which has 10% exact exchange at every range, with the rest of exchange and correlation from r²SCAN."], "in_general": "Bands and any moments are made self-consistent in the hybrid from the ground state's magnetic order, with atoms held and without spin–orbit coupling. The less a crystal screens, the more exact exchange it needs. In our tests against 125 nonmagnetic solids' measured gaps, HSE06 was mostly nearer where PBE0 gave under 5 eV, which averaged 0.5 too wide. PBE0 was nearer above. Beyond 6.5 eV both fell short. The DFT code gives the levels and the moments, and our own scripts find the band edges among them."}, "notes": ["The DFT code calculated the crystal as relaxed in r²SCAN+U, with no atom moved and in its magnetic order, in r²SCANh, which has 10% exact exchange at every range, with the rest of exchange and correlation from r²SCAN."], "structure": {"cell": {"a": 6.543, "b": 7.312, "c": 10.693, "alpha": 72.76, "beta": 74.07, "gamma": 69.93}, "sites": [["K", "2i", 0.2102, 0.249, 0.0994], ["K", "2i", 0.2635, 0.733, 0.43], ["Mn", "2i", 0.2465, 0.0321, 0.7496], ["H", "2i", 0.1616, 0.4315, 0.7173], ["H", "2i", 0.2638, 0.6563, 0.8612], ["H", "2i", 0.3694, 0.6769, 0.7082], ["H", "2i", 0.3659, 0.3355, 0.7923], ["S", "2i", 0.2559, 0.7748, 0.075], ["S", "2i", 0.2679, 0.2274, 0.4138], ["O", "2i", 0.0746, 0.3693, 0.36], ["O", "2i", 0.1113, 0.8752, 0.1846], ["O", "2i", 0.142, 0.6585, 0.0417], ["O", "2i", 0.1903, 0.1068, 0.5468], ["O", "2i", 0.235, 0.7271, 0.7721], ["O", "2i", 0.2931, 0.3187, 0.729], ["O", "2i", 0.3087, 0.9327, 0.9558], ["O", "2i", 0.3929, 0.087, 0.323], ["O", "2i", 0.4165, 0.3324, 0.4255], ["O", "2i", 0.4646, 0.6446, 0.1184]], "relaxed_in": "r²SCAN+U (U = 1.7 eV on Mn)", "starting_structure": "a measured one from the Crystallography Open Database"}, "values": {"band_gap_by_r²SCANh_in_eV": 5.37}, "notes_on_the_results": {"notes": ["Band gap (r²SCANh): 5.37 eV, indirect, from the zone-boundary point k = (0.5, 0.5, 0) to Γ. The least direct gap is 5.56 eV, at Γ. r²SCAN+U's own gap is 4.80 eV, and its least direct gap is 4.99 eV. Here k is in the reciprocal axes of the conventional cell.", "Moments in r²SCANh: Mn 4.29 (4.29 before) μB, with a net moment of 0.00 μB per formula unit."]}, "run_times": {"this_calculation": ["r²SCANh single point with band energies (38 atoms, 18 k-points, bands at 7 k-points, spin-polarised): 2.4 min on 16 vCPUs (AMD EPYC)."]}}